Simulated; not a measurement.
{"defect": "interstitial F", "place": "1.7 Å from the electrode's outer plane at interface 1", "stack": "amorphous SiO₂ between Mo(110) electrodes with 1.8 more O per nm²", "series": ["Interstitial F, in a stack of amorphous SiO₂ between Mo(110) electrodes with 1.8 more O per nm², by its depth", "Interstitials at interface 1, in a stack of amorphous SiO₂ between Mo(110) electrodes with 1.8 more O per nm², by the element", "Interstitial F at the interface, for amorphous SiO₂ between electrodes, by the electrode"], "model": "The clean cell has 210 atoms and an area of 112 Å², with sides of 10.3 and 10.9 Å. It repeats the electrode and the oxide with no vacuum, so it's a shorted capacitor with two interfaces, whose outer planes of metal are 19.5 Å apart. The electrode is 5 atomic planes of bcc Mo(110). It has r²SCAN's lattice. The oxide has 2 O atoms beyond its formula for each interface. The learned potential PET-MAD melted the oxide and cooled it over 19 ps to its bulk's density, with springs that kept the electrode whole, the silica fully bonded and the layers from mixing. r²SCAN took the lowest of 2 such stacks, tried 14 local disturbances on it (none of the last round lowered it by over 0.06 eV), and relaxed its atoms and period. It is one model, and a real interface has many structures. A barrier comes from a straight line through the oxide's inner potentials, extended towards the metal, though in a glass they can bend. ", "method": "Plane-wave PAW DFT, with waves that fade out about a cutoff of 510 eV and end at 561, a shifted 2×2×1 k-mesh and 0.2 eV of Gaussian smearing, extrapolated to none. The meta-GGA r²SCAN relaxed all the atoms. The screened hybrid HSE06, the meta-GGA LAK and the GGA PBEsol are single points on its structures. Each functional's last run had a search for lower electronic states, and a free spin unless a note says otherwise. A hybrid gives the oxide the widest gap of these, and is the least suited to the metal. The learned potential PET-MAD tried it in 14 voids of this region, and relaxed 28 more starts around the best. r²SCAN relaxed 5 of the resulting forms. Before r²SCAN's lowest form was chosen, another learned potential relaxed 64 distortions of the best so far, and r²SCAN relaxed 2 of the new forms that it gave. The lattice is the clean stack's. Every formation energy includes r²SCAN's step to a 4×4×1 mesh, which is −0.05 eV. The oxide's band edges are its bulk's in the same functional, lined up by the potential at its inner atoms. A glass's lie in the tails of its bands. The cell is neutral, so any charge on the defect comes from the electrodes, whose Fermi level sets it. Every value is for this cell's 8.9 × 10¹³ defects per cm², with no correction to a lone defect. Inside the oxide that density favours smaller charges, lowers a positive defect's levels and raises a negative one's. No value has vibrations or temperature.", "known_errors": "Against 10 measured barriers for electrons, in stacks with stoichiometric interfaces, HSE06 was 1.34 eV off on average (42% of their size), mostly too low. That failed our check, as it did no better between like cases than predicting no change. Against 8 measured barriers for electrons, in stacks with oxidised interfaces, HSE06 was 0.80 eV off on average (25% of their size), mostly too low. That failed our check, as it did no better between like cases than predicting no change. A defect's shift of the barrier had the measured sign in 9 of 9 cases in HSE06, as a median over sites, though 7 of those medians were under 0.1 eV. No formation energy or size of a shift was checked. Where this model's barriers differ from a real gate's, a defect inside the oxide can take another charge there, and its energy differs by about its charge times that. In r²SCAN, doubling the cell's area (at one k-point) lowered the formation energies of charged defects inside the oxide by 0.07 to 0.21 eV in HfO₂ (four cases, averaging 3.5% of their mean size) and by 0.4 to 0.5 eV in SiO₂ (three, 23%). It moved two in amorphous Al₂O₃ by −0.1 and +0.7 eV, the second of which had rebuilt the small cell's glass, and two at an interface by up to 0.06 eV. A harder search, from other random starts, agreed within 0.02 eV in 22 of 23 sampled cases, and lowered one O vacancy in a glass by 1.4 eV (23%). Both used only PET-MAD. Further starts from another learned potential lowered 5 of 50 cases by over 0.1 eV, by a median of 0.4 eV (19%) and up to 4.8, and the method says whether this case had those. No search annealed, so a lower form can still be missed, above all in a glass.", "notes": ["In r²SCAN the bonding also changed over 5 Å from the defect (Mo7–O154 and Mo11–O122), which is particular to this model, and the bands' shifts include that dipole."], "conventions": "A formation energy exchanges atoms with F₂ molecules. Edges and peaks count from the Fermi level, and the near atoms' places from the defect, with z rising through the oxide from interface 1 to 2. The barrier runs from the Fermi level to the oxide's conduction edge. The bands' shift fades towards a far electrode because the two are shorted. The barrier's shift follows that of the bands back to the nearer interface, and a positive one raises the electrode's effective work function. A peak is one in the density of Kohn–Sham states on the oxide's atoms near the defect, between −5 and +2.8 eV, and isn't a charge transition level. An orbital of both spins that lay wholly on those atoms would count as two states.", "formation_energy_eV": {"HSE06": -4.16, "LAK": -4.44, "r²SCAN": -4.32, "PBEsol": -4.02}, "electron_barrier_of_the_clean_interface_eV": {"HSE06": 3.04, "LAK": 2.46, "r²SCAN": 2.7, "PBEsol": 2.35}, "shift_of_that_barrier_eV": {"HSE06": 0.03, "LAK": 0.03, "r²SCAN": 0.02, "PBEsol": 0.01}, "agreement_of_the_functionals": {"formation_energy": "the same sign in all, with a spread of 0.42 eV, or 10% of its mean size", "shift_of_the_barrier": "within 0.02 eV of zero in some, with a spread of 0.02 eV"}, "relaxed_structure": {"r²SCAN": {"bonds_angstrom": {"F211": {"Mo76": 2.14, "Mo80": 2.14}}, "new_bonds_between_host_atoms_angstrom": {"Mo7–O154": 2.28, "Mo11–O122": 2.55}, "largest_move_of_a_host_atom_angstrom": {"within 5 Å": 0.12, "beyond": 0.57}, "near_atoms_angstrom": {"F211": [0.0, 0.0, 0.0], "Mo76": [-1.25, 0.56, -1.64], "Mo80": [1.43, -0.12, -1.59], "O193": [-0.33, 2.75, 0.07], "Mo65": [-1.02, -2.12, -1.79], "O165": [3.04, 0.26, -0.11], "O182": [1.19, -2.93, 0.37], "O152": [2.11, 1.39, 2.08], "Mo79": [1.05, 2.71, -1.62], "Si114": [2.96, 0.14, 1.53], "O201": [-1.82, -1.44, 2.52], "O173": [2.47, -1.32, 1.97], "Mo71": [1.51, -2.77, -1.54], "O106": [-0.1, 2.43, 2.83], "Si85": [1.73, -2.77, 1.87], "Si175": [-0.29, 3.45, 1.54], "Mo49": [0.18, -1.13, -3.84]}}}, "other_minima_without_the_electronic_search": {"r²SCAN": [{"eV_higher": 0.06, "bonded_to": "two Mo"}, {"eV_higher": 0.11, "bonded_to": "three Mo"}, {"eV_higher": 0.33, "bonded_to": "three Mo"}, {"eV_higher": 0.41, "bonded_to": "one Mo and one Si"}, {"eV_higher": 0.75, "bonded_to": "three Mo"}]}, "electrons": {"HSE06": {"oxide_edges_nearest_the_defect_in_the_clean_stack_eV": {"valence": -4.43, "conduction": 3.04}, "those_edges_as_the_layer_of_defects_shifts_them_eV": {"valence": -4.41, "conduction": 3.06}, "peaks_that_it_adds_in_that_gap": "none found", "bader_electrons_gained_by_the_electrode": -0.69, "bader_charges": {"F211": -0.74, "Mo76": 0.27, "Mo80": 0.48}, "their_changes_from_the_clean_stack": {"Mo76": 0.26, "Mo80": 0.27}, "spin_on_the_near_atoms_muB": 0.0, "shift_of_the_oxide's_bands_eV_by_distance_from_that_interface": {"4 Å": 0.02, "7 Å": 0.01, "10 Å": -0.03, "13 Å": -0.04, "16 Å": -0.03}}, "LAK": {"oxide_edges_nearest_the_defect_in_the_clean_stack_eV": {"valence": -3.76, "conduction": 2.46}, "those_edges_as_the_layer_of_defects_shifts_them_eV": {"valence": -3.74, "conduction": 2.48}, "peaks_that_it_adds_in_that_gap": "none found", "bader_electrons_gained_by_the_electrode": -0.7, "bader_charges": {"F211": -0.75, "Mo76": 0.24, "Mo80": 0.46}, "their_changes_from_the_clean_stack": {"Mo76": 0.24, "Mo80": 0.26}, "spin_on_the_near_atoms_muB": 0.0, "shift_of_the_oxide's_bands_eV_by_distance_from_that_interface": {"4 Å": 0.02, "7 Å": 0.01, "10 Å": -0.02, "13 Å": -0.03, "16 Å": -0.03}}, "r²SCAN": {"oxide_edges_nearest_the_defect_in_the_clean_stack_eV": {"valence": -3.66, "conduction": 2.7}, "those_edges_as_the_layer_of_defects_shifts_them_eV": {"valence": -3.64, "conduction": 2.72}, "peaks_that_it_adds_in_that_gap": "none found", "bader_electrons_gained_by_the_electrode": -0.69, "bader_charges": {"F211": -0.73, "Mo76": 0.27, "Mo80": 0.47}, "their_changes_from_the_clean_stack": {"Mo76": 0.26, "Mo80": 0.27}, "spin_on_the_near_atoms_muB": 0.0, "shift_of_the_oxide's_bands_eV_by_distance_from_that_interface": {"4 Å": 0.01, "7 Å": 0.0, "10 Å": -0.03, "13 Å": -0.04, "16 Å": -0.03}}, "PBEsol": {"oxide_edges_nearest_the_defect_in_the_clean_stack_eV": {"valence": -3.28, "conduction": 2.35}, "those_edges_as_the_layer_of_defects_shifts_them_eV": {"valence": -3.28, "conduction": 2.35}, "peaks_that_it_adds_in_that_gap": "none found", "bader_electrons_gained_by_the_electrode": -0.65, "bader_charges": {"F211": -0.69, "Mo76": 0.28, "Mo80": 0.47}, "their_changes_from_the_clean_stack": {"Mo76": 0.26, "Mo80": 0.26}, "spin_on_the_near_atoms_muB": 0.0, "shift_of_the_oxide's_bands_eV_by_distance_from_that_interface": {"4 Å": 0.01, "7 Å": -0.01, "10 Å": -0.03, "13 Å": -0.04, "16 Å": -0.03}}}, "run_times": ["survey of an interstitial's places with the learned potential PET-MAD (211 atoms): 160 s on 16 vCPUs (AMD EPYC).", "search of the defect's forms with the learned potential PET-MAD (211 atoms): 421 s on 16 vCPUs (AMD EPYC).", "relaxation with r²SCAN, 9 runs (210 to 211 atoms): 91 to 357 s each on 16 vCPUs (AMD EPYC, Intel Xeon).", "single point with r²SCAN, 4 runs (210 to 211 atoms): 262 to 811 s each on 16 vCPUs (AMD EPYC, Intel Xeon).", "relaxations with a learned potential, and not DFT (211 atoms): 12 s on one shared H100.", "single point with HSE06, 2 runs (210 to 211 atoms): 191 to 263 s each on one H200.", "single point with LAK, 2 runs (210 to 211 atoms): 1,260 to 1,909 s each on 16 vCPUs (AMD EPYC, Intel Xeon).", "single point with PBEsol, 2 runs (210 to 211 atoms): 340 to 960 s each on 16 vCPUs (AMD EPYC, Intel Xeon)."]}